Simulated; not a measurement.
{"formula": "SrCa2ZnSe4", "space_group": "Cmcm", "property": "large polarons", "method": {"name": "r²SCAN+rVV10, by Fröhlich's model and Feynman's solution of it, from the band masses, the Born charges and the vibrations at Γ, with the response to a field in r²SCAN", "program": "dft", "known_error": "In our tests on six simple semiconductors and halides, the electrons' coupling lay within 20% of the value that follows from measurements in five (listed by Devreese, arXiv:cond-mat/0004497) and was half of it in CuCl (whose measured phonon we took from memory), and holes, edges of d or f bands and compounds of Pb, Bi or Po weren't tested."}, "notes": ["Spin–orbit coupling is left out. Where an edge is made of the levels of Se, other than s levels, it can change that carrier's mass severalfold, and the other values change with the mass.", "Masses are in electron masses, at the polar phonons' energy from each band edge, and α is the Fröhlich coupling. The model leaves out short-range forces, which can trap a carrier whatever its α.", "Here k is in the reciprocal vectors of the cell that is given.", "The remaining notes are on the crystal's structure and ground state.", "The gap in r²SCAN+rVV10 is typically 20 to 30% too narrow, by our tests."], "caution": "Some of these results are doubtful; see the notes after them.", "structure": {"cell": {"a": 4.128, "b": 13.874, "c": 14.477}, "sites": [["Sr", "4c", 0, 0.1176, 0.25], ["Ca", "8f", 0, 0.3697, 0.0544], ["Zn", "4c", 0, 0.8434, 0.25], ["Se", "4a", 0, 0, 0], ["Se", "4c", 0, 0.445, 0.25], ["Se", "8f", 0, 0.2695, 0.6224]], "relaxed_in": "r²SCAN+rVV10", "starting_structure": "a calculated one from the Alexandria database"}, "values": {"electron_frohlich_coupling": null, "electron_polaron_binding_meV": null, "electron_polaron_mass_m_e": null, "hole_frohlich_coupling": null, "hole_polaron_binding_meV": null, "hole_polaron_mass_m_e": null, "mean_longitudinal_polar_phonon_meV": null}, "ground_state": {"method": "r²SCAN+rVV10", "program": "dft", "energy_above_hull_meV_per_atom": 68, "magnetic_order": "none"}, "notes_on_the_results": {"notes": ["A vibration at Γ is imaginary, at 41i cm⁻¹, so the crystal would distort. That vibration's kinetic energy is 64% Se and 32% Sr.", "ε∞ is 5.37. What follows is for the undistorted crystal, and leaves out any vibration that stays imaginary with the long wave's own field. By the others, 1/ε∞ − 1/ε₀, as a mean over directions, is 0.101. The longitudinal polar modes that screen most lie between 15 and 33 meV. Of all this, only ε∞ counts as a value.", "Electrons, at the zone-boundary point k = (0, 1, 0): the conductivity mass is 0.39, and α uses ⟨√m⟩² = 0.45. Summed over the polar modes, α is 1.62, and with a mean phonon of 26 meV the length √(ħ/2mω) is 18.1 Å. The polaron is bound by 42.3 meV, and its mass is 0.56. With the band's anisotropy, the coupling is taken to add to the polaron's mass as α = 1.88 would in a round band. By direction and band, the masses run from about 0.20 to 0.83 or more, so one mass stands for them only roughly. None of these numbers for the electrons counts as a value, since the crystal would distort.", "Holes, at Γ: the conductivity mass is 0.56, and α uses ⟨√m⟩² = 0.69. Summed over the polar modes, α is 1.94, and with a mean phonon of 26 meV the length √(ħ/2mω) is 14.6 Å. The polaron is bound by 52.0 meV, and its mass is 0.93. With the band's anisotropy, the coupling is taken to add to the polaron's mass as α = 2.54 would in a round band. By direction and band, the masses run from about 0.25 to 1.6 or more, so one mass stands for them only roughly. None of these numbers for the holes counts as a value, since the crystal would distort."]}, "run_times": {"this_property": ["r²SCAN+rVV10 finite-difference Γ-point phonons with their ground state (16 atoms, 48 k-points): 2.6 min on 16 vCPUs (Intel Xeon).", "r²SCAN DFPT permittivity and Born charges with their ground state (16 atoms, 48 k-points, further k-points of its own for the field's response): 56 s on 16 vCPUs (Intel Xeon).", "r²SCAN+rVV10 single point with band energies, 2 runs (16 atoms, 24 k-points, bands at 56 k-points): 19 to 20 s each on 16 vCPUs (Intel Xeon).", "Together these used 67 vCPU-minutes."]}}